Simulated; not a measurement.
{"formula": "Ca3Ag8", "space_group": "Im-3m", "property": "dilute substitutional solute", "of": {"solute": "Ga"}, "method": {"name": "r²SCAN supercell, relaxed in a fixed cell and corrected for its strain", "program": "dft", "known_error": "In pure non-magnetic metals, plain r²SCAN missed 22 measured heats of solution by 0.13 eV on average and up to 0.5, 32 changes of volume by 0.6 Å³ and up to 3.8, with transition metals' the worst, and 18 bindings with a vacancy by 0.07 eV and up to 0.2, and all three heats at saturation were 0.3 to 0.7 eV too high; no compound was checked."}, "notes": ["One atom of Ga took the place of one of Ag or Ca in a supercell of 66 atoms that repeats every 9.9 Å, and the atoms were relaxed in the fixed cell. Each of three unlike sites was calculated.", "An element's sites are numbered in the order in which the structure lists them."], "structure": {"cell": {"a": 9.919}, "sites": [["Ca", "12e", 0.2825, 0, 0], ["Ag", "8c", 0.25, 0.25, 0.25], ["Ag", "24h", 0, 0.3393, 0.3393]], "relaxed_in": "r²SCAN", "starting_structure": "a calculated one from the Materials Project"}, "values": {"replaces": "Ag", "site": ["Ag", "8c", 0.25, 0.25, 0.25], "heat_of_solution_from_its_element_eV": -0.44, "chemical_potential_of_the_replaced_atom_for_that_heat_from_its_element_eV": -0.1, "heat_of_solution_at_saturation_eV": 0.21, "change_of_volume_Å3_per_solute_atom": -3.6}, "ground_state": {"method": "r²SCAN", "program": "dft", "energy_above_hull_meV_per_atom": 38, "magnetic_order": "none"}, "notes_on_the_results": {"notes": ["Its heat of solution on Ag1 is −0.44 eV, counted from α-Ga (space group Cmce), so dissolving it gives off heat. By these energies the host lies above a mixture of other phases, and so can't grow in equilibrium. The conditions that those would set stand in for its growth, with a chemical potential, counted from the element at 0 K, of −0.10 eV for Ag. The heat would be −0.25 eV on Ag2 and 0.59 eV on Ca. At saturation the heat on Ag1 is 0.21 eV, with chemical potentials, counted from the elements at 0 K, of −0.65 eV for Ga and −0.10 eV for Ag, in equilibrium with solid CaAg₂ from the Materials Project and solid CaAgGa (structure by analogy). That heat depends on how stable solid CaAgGa really is, for which only a predicted structure was used. The higher the heat at saturation, the less dissolves. The host lies 38 meV per atom above its competing phases of other formulas, and is taken as level with them for the chemical potentials, which is a convention: setting them by the host and some of those phases could move a heat by many times that much.", "With the Ga on Ag1, relaxing moves the nearest atoms: 6 Ag by 0.06 Å inwards. The Ga stays on the site, and as nearest neighbours has 6 Ag at 2.72 Å. By the cell's stress and the host's bulk modulus, each atom of Ga would shrink the crystal by 3.6 Å³, or 16% of a mean atom's volume. This state has no moments, and no run started with one on the solute.", "On Ag2 the Ga would change the volume by −2.9 Å³, and has 8 Ag at 2.67 to 3.20 Å and 2 Ca at 3.16 Å. On Ca it would change the volume by −15.4 Å³, and has 12 Ag at 3.00 to 3.67 Å.", "No site between the atoms was calculated. Each cell was relaxed again after the Ga had been pushed 0.3 Å off its place, so that no symmetry could hold it. That gained no more than 0.02 eV. A lower form may still have been missed. Zero-point motion and the entropy of vibrations are left out."]}, "run_times": {"this_property": ["Choice of a supercell: 2 s on 16 vCPUs (AMD EPYC).", "r²SCAN single point (22 atoms, 300 k-points): 1.8 min on 4 vCPUs (Intel Xeon Platinum 8488C).", "r²SCAN single point, 8 runs: from 31 s (22 atoms, 300 k-points) to 2.5 min (66 atoms, 100 k-points) on 16 vCPUs, summing to 13 min.", "r²SCAN relaxation in a fixed cell, 9 runs (66 atoms, 16 k-points): from 44 s (3 steps) to 3.3 min (7 steps) on 16 vCPUs, summing to 13 min.", "Together these used 7.2 vCPU-hours.", "Its runs, timed or not, include those on the perfect crystal, but not any shared ones behind its elements' energies and its competing phases."]}}